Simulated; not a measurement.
{"formula": "SrTi(PO4)2", "space_group": "C2/c", "property": "lattice thermal conductivity", "of": {"temperature_K": 600}, "method": {"name": "the phonons' Boltzmann equation with three-phonon, four-phonon and isotope scattering, and wave-like tunnelling between branches, on forces from r²SCAN", "program": "The DFT code, phono3py 4.13 and FourPhonon 1.3, with our own scripts for the force constants", "known_error": "In our test of r²SCAN near 300 K on 7 crystals with such strongly damped phonons, it was typically a factor of 1.4 from the measured value, and mostly too low."}, "notes": ["The conductivity is a mean over directions, for the perfect lattice as it is at 0 K, whether or not that survives to this temperature.", "The force constants were fitted to the forces in 70 randomly displaced supercells, with Born charges found by perturbation theory with r²SCAN.", "The strongest bonds set the cubic forces' share, which says little of a loosely held atom.", "The carriers' medians are weighted by the heat that each mode carries, and that of the free path needn't be the product of the other two. These medians follow whichever modes still carry the heat, so more scattering can raise them.", "Branches are counted from the lowest at each wavevector.", "The phonons' mesh has 270 wavevectors, and a listed mode's share of the heat is that of all its equivalent wavevectors together. The modes nearest Γ also stand for the longer waves that the mesh misses, so their shares, and those of the lowest frequencies, depend on the mesh. The four-phonon rates are sampled at random, so the lifetime and share of a mode that is scattered mostly that way can be far off.", "Tunnelling between branches is in the conductivity, and is left out of the shares of the heat and of the medians.", "The grains' walls are taken to scatter every phonon. The values by axis within one grain have the bulk crystal's tunnelling.", "An element's sites are numbered in the order in which the structure lists them.", "Wavevectors q are in the reciprocal axes of the conventional cell.", "The remaining notes are on the crystal's structure and ground state.", "In a wide-gap oxide of Ti, V, Nb, Ta, Mo or W, the gap in r²SCAN is typically 0 to 15% below the measured edge of absorption, by our tests."], "caution": "Some of these results are doubtful; see the notes after them.", "structure": {"cell": {"a": 16.503, "b": 5.186, "c": 8.154, "beta": 116.66}, "sites": [["Sr", "4e", 0, 0.6839, 0.25], ["Ti", "4c", 0.25, 0.25, 0], ["P", "8f", 0.1422, 0.2375, 0.256], ["O", "8f", 0.0483, 0.2825, 0.1036], ["O", "8f", 0.1455, 0.0227, 0.8525], ["O", "8f", 0.1653, 0.4591, 0.3986], ["O", "8f", 0.2164, 0.2307, 0.1917]], "relaxed_in": "r²SCAN", "starting_structure": "a measured one from the Crystallography Open Database"}, "values": {"conductivity_W_per_m_K": 1.7, "conductivity_by_axis_W_per_m_K": {"a": 1.3, "b": 2.1, "c": 1.7}, "principal_conductivities_W_per_m_K": [1.3, 1.7, 2.1], "isotopically_pure_conductivity_W_per_m_K": 1.7, "conductivity_in_100_nm_grains_W_per_m_K": 1.6, "conductivity_by_axis_within_one_100_nm_grain_W_per_m_K": {"a": 1.2, "b": 2.0, "c": 1.6}, "frequency_below_which_heat_is_carried_in_100_nm_grains_cm-1": {"50%": 79, "90%": 545}, "percent_of_heat_by_the_lowest_three_branches_in_100_nm_grains": 52, "lattice_thermal_diffusivity_mm2_per_s": 0.62, "isochoric_heat_capacity_MJ_per_m3_K": 2.76, "heat_carriers": {"median_free_path_nm": 3.8, "median_speed_km_per_s": 2.8, "median_lifetime_ps": 1.5, "percent_of_heat_capacity_that_carries_half_the_heat": 1.1}, "frequency_below_which_heat_is_carried_cm-1": {"50%": 70, "90%": 490}, "percent_of_heat_by_frequency_cm-1": {"0 to 100": 60, "100 to 200": 11, "200 to 300": 8, "300 to 400": 6, "400 to 500": 5, "500 to 600": 2, "600 to 700": 2, "700 to 800": 0, "800 to 900": 0, "900 to 1000": 1, "over 1000": 5}, "percent_of_heat_by_branch": {"1": 19, "2": 21, "3": 17, "4": 2, "5": 1, "6": 1, "7 to 72": 39}, "modes_that_carry_the_most_heat": [{"branch": 3, "at": "q = (0, 1/9, 0)", "equivalent_wavevectors": 2, "frequency_cm-1": 54, "speed_km_per_s": 6.9, "lifetime_ps": 4.2, "percent_of_heat": 3.1}, {"branch": 3, "at": "q = (1/3, 0, −1/5)", "equivalent_wavevectors": 2, "frequency_cm-1": 46, "speed_km_per_s": 4.8, "lifetime_ps": 6.8, "percent_of_heat": 2.9}, {"branch": 2, "at": "q = (0, 1/9, 0)", "equivalent_wavevectors": 2, "frequency_cm-1": 33, "speed_km_per_s": 4.5, "lifetime_ps": 9.1, "percent_of_heat": 2.8}, {"branch": 3, "at": "q = (1/3, 0, 0)", "equivalent_wavevectors": 2, "frequency_cm-1": 42, "speed_km_per_s": 5.3, "lifetime_ps": 5.2, "percent_of_heat": 2.3}, {"branch": 1, "at": "q = (0, 0, 1/5)", "equivalent_wavevectors": 2, "frequency_cm-1": 30, "speed_km_per_s": 2.9, "lifetime_ps": 15, "percent_of_heat": 2.2}, {"branch": 2, "at": "q = (0, 0, 1/5)", "equivalent_wavevectors": 2, "frequency_cm-1": 39, "speed_km_per_s": 3.8, "lifetime_ps": 8.8, "percent_of_heat": 2.2}, {"branch": 1, "at": "q = (1/3, 1/9, −1/5)", "equivalent_wavevectors": 4, "frequency_cm-1": 38, "speed_km_per_s": 3.2, "lifetime_ps": 6.8, "percent_of_heat": 2.0}, {"branch": 2, "at": "q = (1/3, 0, 0)", "equivalent_wavevectors": 2, "frequency_cm-1": 33, "speed_km_per_s": 4.3, "lifetime_ps": 6.9, "percent_of_heat": 2.0}], "heat_capacity_weighted_anharmonic_linewidth_percent_of_frequency": 5.1, "cubic_forces_at_classical_thermal_displacements_percent_of_harmonic": 19, "four_phonon_percent_of_heat_carrying_phonons_scattering": 19, "tunnelling_percent_of_conductivity": 38}, "ground_state": {"method": "r²SCAN", "program": "dft", "energy_above_hull_meV_per_atom": 0, "magnetic_order": "none"}, "notes_on_the_results": {"notes": ["The direction of the lowest principal value lies 3° from the normal to b and c.", "The conductivity would be 17% higher without four-phonon scattering, and unchanged in the relaxation-time approximation.", "Our own correction for the longest sound waves, which phono3py's mesh samples poorly, gives 9% of the conductivity.", "Tunnelling isn't calculated again for the mean values without four-phonon scattering, with one isotope of each element and in grains, but is held at 0.65 W/(m K).", "By the fitted force constants, the lowest optical mode at Γ is 82 cm⁻¹, moving the atoms mostly along b, with 76% of its kinetic energy on Sr and 21% on O; and the lowest mode of the waves that double the cell, at q = (0, 0, 1/2), is 58 cm⁻¹, with 38% of its kinetic energy on O (12% on O1 and 10% on O4), 36% on Sr and 16% on P.", "At 600 K its phonons are strongly damped. Heat then also shifts their frequencies, which is left out, and can change the value by a third or more.", "A separate calculation of its harmonic spectrum, by frozen waves, found no imaginary mode at its own wavevectors."]}, "run_times": {"this_property": ["Drawing of randomly displaced supercells: 3 s on 4 vCPUs (AMD EPYC).", "r²SCAN single point, 74 runs: from 9 s (72 atoms, 4 k-points) to 1.8 min (120 atoms, 6 k-points) on 16 vCPUs, summing to 22 min.", "r²SCAN DFPT permittivity and Born charges with their ground state (24 atoms, 36 k-points, further k-points of its own for the field's response): 65 s on 16 vCPUs (AMD EPYC).", "phono3py and FourPhonon, phonon Boltzmann transport with three-phonon scattering and randomly sampled four-phonon processes, after a fit of force constants to given forces (24 atoms, 270 three-phonon q-points): 7.1 min on 16 vCPUs (AMD EPYC).", "Together these used 8.1 vCPU-hours."]}}